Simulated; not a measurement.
{"formula": "Rb3Ce2PuS6", "space_group": "C2/m", "property": "electric field gradients and quadrupole couplings", "method": {"name": "r²SCAN+rVV10", "program": "dft", "known_error": "In our tests on 74 crystals, none a known magnet or with a U, 83 quadrupole couplings lay typically 10% from the measured ones, but small ones can be far off, and in four salts with nearly degenerate d orbitals Fe's Mössbauer splittings were mostly 1.6 to 3 times too large."}, "notes": ["The gradients are for atoms at rest. Vzz is the tensor's principal value of largest size. A coupling is the size of eQVzz/h, for the isotope's tabulated quadrupole moment Q (Stone, IAEA, INDC(NDS)-0833, 2021). A site's number counts its element's sites in the structure's order.", "Spin–orbit coupling is left out, which can move the gradients at and beside Ce and Pu. In our tests it moved some heavy elements' by next to nothing, and Bi's in Bi₂Se₃ by over half.", "The gradients are those of the magnetic state, whose order, uneven filling of the orbitals or slight distortion can give a site a gradient or an asymmetry that the structure's symmetry forbids. Where it makes a site's atoms differ, the largest is given. An NQR line leaves out the hyperfine field of that order, which would split it.", "The remaining notes are on the crystal's structure and ground state.", "r²SCAN leaves the 4f electron of trivalent Ce at the Fermi level, which can make an insulator a metal. A partly filled 4f shell has several states in r²SCAN, and a calculation can end in one that is up to 0.1 eV per atom above the lowest.", "A partly filled 5f shell has several states in r²SCAN, and a calculation can end in one that is up to 0.1 eV per atom above the lowest, with another gap and another ranking of the magnetic orders.", "r²SCAN puts the filled 5f levels of plutonium too high and the empty ones too low, so the real gap may be much wider than r²SCAN's.", "r²SCAN+rVV10 can choose the wrong magnetic order, or give one to a crystal that really has none."], "caution": "The crystal's structure or ground state is in some doubt; see the notes after the results.", "values": {"sites": {"Rb1": {"Vzz_1e21_V_per_m2": -5.28, "asymmetry": 0.04, "Vzz_axis": "at 45° to its shortest bond (to S)", "isotope": "87Rb", "quadrupole_coupling_size_MHz": 17.1, "highest_NQR_line_MHz": 8.53}, "Rb2": {"Vzz_1e21_V_per_m2": -5.36, "asymmetry": 0.01, "Vzz_axis": "at 44° to its shortest bond (to S)", "isotope": "87Rb", "quadrupole_coupling_size_MHz": 17.3, "highest_NQR_line_MHz": 8.65}, "Ce": {"Vzz_1e21_V_per_m2": null}, "Pu": {"Vzz_1e21_V_per_m2": null}, "S1": {"Vzz_1e21_V_per_m2": 0.7, "asymmetry": 0.46, "isotope": "33S", "quadrupole_coupling_size_MHz": 1.18, "highest_NQR_line_MHz": 0.611}, "S2": {"Vzz_1e21_V_per_m2": 0.61, "asymmetry": 0.21, "isotope": "33S", "quadrupole_coupling_size_MHz": 1.02, "highest_NQR_line_MHz": 0.515}}}, "structure": {"cell": {"a": 7.288, "b": 12.672, "c": 7.971, "beta": 107.81}, "sites": [["Rb", "2a", 0, 0, 0], ["Rb", "4g", 0, 0.3327, 0], ["Ce", "4h", 0, 0.1666, 0.5], ["Pu", "2d", 0, 0.5, 0.5], ["S", "4i", 0.2375, 0, 0.6981], ["S", "8j", 0.2298, 0.3353, 0.6977]], "relaxed_in": "r²SCAN+rVV10", "starting_structure": "a calculated one from the Alexandria database"}, "ground_state": {"method": "r²SCAN+rVV10", "program": "dft", "energy_above_hull_meV_per_atom": 0, "magnetic_order": "ferromagnetic", "kind_of_order_is_decided_in_this_method": false}, "notes_on_the_results": {"notes": ["In 10²¹ V/m², Vzz comes out as +5.49 (asymmetry 0.05) at Ce and +15.4 (asymmetry 0.04) at Pu. That isn't given as a value, since the f shell may be partly filled, and this calculation can't be relied on for which of its orbitals are filled.", "The remaining notes are on the crystal's structure and ground state.", "The ground state's moments on plutonium are the spins alone, without the orbital moments that spin–orbit coupling brings. The real moments on plutonium, and their order, may be quite different, or they may vanish.", "The magnetic order is undecided, since the lowest states are too close to rank with confidence."]}, "run_times": {"this_property": ["r²SCAN+rVV10 single point with electric field gradients, 2 runs (12 atoms, 108 k-points, spin-polarised): 87 s to 5.7 min each on 16 vCPUs."]}}